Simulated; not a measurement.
{"formula": "GeV4Se8", "space_group": "I-4m2", "property": "phonon-limited electrical resistivity", "method": {"name": "An attempt at harmonic phonons and their coupling to each spin's electrons by linear response in PBEsol, without spin–orbit coupling, and then at the Boltzmann equation with the spins held as they came out, whose result our own script scales to the converged plasma energies", "program": "dft"}, "notes": ["Magnons and disorder of the spins are left out. They add to the resistivity and mix the two spins' currents, the more so the nearer the ordering temperature is, which isn't calculated here.", "These numbers are for spins that are held in order, which can itself make directions differ. If the real crystal orders only below 300 K, or not at all, then at 300 K its current isn't polarised, and any disordered moments may scatter more than the phonons do.", "It's in PBEsol since we don't run r²SCAN's linear response on magnets.", "The remaining notes are on the crystal's structure and ground state.", "Without a U, r²SCAN can turn an insulating sulfide or selenide with moments into a metal, as r²SCAN did GaV₄S₈ in our tests, though most such metals had no gap in HSE06 either.", "r²SCAN can give a metal moments that are too large, or that the real one lacks, and can choose the wrong order."], "caution": "Some of these results are doubtful; see the notes after them.", "structure": {"cell": {"a": 7.421, "c": 10.172}, "sites": [["Ge", "2a", 0, 0, 0], ["V", "8i", 0.2261, 0, 0.3982], ["Se", "8i", 0.244, 0, 0.6343], ["Se", "8i", 0.2742, 0, 0.1343]], "relaxed_in": "r²SCAN", "starting_structure": "a calculated one from the Materials Project"}, "values": {"resistivity_300K_microohm_cm": null}, "ground_state": {"method": "r²SCAN", "program": "dft", "energy_above_hull_meV_per_atom": 0, "magnetic_order": "ferromagnetic"}, "notes_on_the_results": {"notes": ["No value is given. PBEsol loses or turns 49% of its moments, so the response would be of another state than the ground state's. Either state may be the real one.", "It is a semimetal or a poor metal, with a plasma energy of 1.13 eV and 0.69 states per eV per atom in PBEsol for both spins together, whose few or slow carriers depend too much on the functional and the mesh. There were 2 runs, in which the phonons' mesh, the k-points and the Fermi surface's mesh stood for supercells of the following widths. At 14, 28 and 85 Å, the run couldn't be completed. At 17, 35 and 104 Å, the plasma energy was too low. The run's numbers follow all the same. They may be far off.", "The DFT code relaxed the crystal again in PBEsol, starting from the ground state's magnetic order, where its volume is 9.7% smaller, its cell's proportions change by 3% and its atoms move by up to 0.18 Å. The moments within its atoms' spheres are 50% below the ground state's, and its net moment is 4.16 μB per formula unit, against the ground state's 7.65. Linear response gave its harmonic phonons and their coupling to each spin's electrons, on a mesh that stands for a supercell 17 Å wide.", "With the spins held as they came out, the Boltzmann equation gives a perfect crystal 250 μΩ cm from phonons at 300 K, as the inverse of its mean conductivity. It is 248 in the plane of a and b, and 254 along c. The mean free path, weighted by the current, is 12.2 nm.", "Carriers, in PBEsol: those of the majority spin have a plasma energy of 0.76 eV and 0.027 states per eV per atom, with λ = 0.13 and λ_tr = 0.14. Those of the minority have a plasma energy of 0.84 eV and 0.66 states per eV per atom, with λ = 2.13 and λ_tr = 2.09. λ_tr counts each collision by how much it turns the current.", "By Ziman's formula, each spin's conductivity goes as its plasma energy squared over λ_tr. If only phonons scatter, and no collision flips a spin, the current's spin polarisation is then +85%.", "One spin has only small pockets, whose carriers have few states of that spin to scatter to. By Ziman's formula they carry 93% of the current and give nearly all of the mean free path, and the other spin's own path is 0.179 nm. Such pockets depend much on the functional, and collisions that flip a spin would shorten their carriers' paths most. The resistivity rests on them too, and may be far too low. So the mean free path and the polarisation aren't among the values.", "By Drude's formula, the resistivity is scaled from the plasma energies on the Fermi surface's mesh to the converged ones. On half as many points along each axis of that mesh, it differs by up to 2%. For any spin that carries much of the current, the full mesh's density of states is within 3% of the converged one. These numbers are from the run at 17, 35 and 104 Å. At q = (0.5, 0, 0.5) in the reciprocal axes of the cell that is given, where a distortion would double the primitive cell, the phonons are merely interpolated, so an instability there could be missed.", "The remaining notes are on the crystal's structure and ground state.", "The crystal's relaxation began in space group F-43m with 13 atoms in the primitive cell, and didn't keep that symmetry."], "on_the_method": {"known_error": "It leaves out magnons and disorder of the spins, and in our tests it gave 0.24 to 0.79 times the measured resistivities of seven magnets that are ordered at 300 K, and Fe's current a polarisation of 21%, against 77% measured in a film (arXiv:2412.20531). Those runs had passed the checks that this one failed."}}, "run_times": {"this_property": ["PBEsol single point (13 atoms, 45 k-points, spin-polarised): 10 s on 4 vCPUs (AMD EPYC).", "PBEsol relaxation, 3 runs (13 atoms, spin-polarised): from 12 s (5×5×5 k-mesh, 8 steps) to 40 s (144 k-points, 11 steps) on 16 vCPUs (AMD EPYC), summing to 70 s.", "PBEsol DFPT electron–phonon coupling with its ground state and Boltzmann resistivity, stopped by an error (13 atoms, 4×4×4 k-mesh, 2×2×2 q-mesh, spin-polarised): 31 min on 60 vCPUs (Intel Xeon).", "PBEsol DFPT electron–phonon coupling with its ground state and Boltzmann resistivity (13 atoms, 128 k-points, 16-point q-mesh, 3,456-point fine k- and q-mesh, spin-polarised): 3.1 h on 60 vCPUs (Intel Xeon).", "Together these used 219 vCPU-hours."]}}